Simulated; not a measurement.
{"formula": "ZrPtH", "space_group": "P4/nmm", "property": "plasma frequency and Fermi velocity", "method": {"name": "r²SCAN", "program": "The DFT code and BoltzTraP2 26.3.1", "known_error": "In our tests on 28 metals, its plasma frequencies missed the measured ones by 13% in the median and were mostly too high, most of all in the magnets Fe and FeSn, at 1.7 and 2.6 times the measured."}, "notes": ["BoltzTraP2 interpolated the bands from 243 irreducible k-points. The sums over the Fermi surface are at 300 K, without spin–orbit coupling. The plasma frequency is Drude's, unscreened. All electrons are taken to have one mean free path λ, which isn't calculated. Correlations that make electrons heavier are left out."], "structure": {"origin_choice": 2, "cell": {"a": 3.457, "c": 6.696}, "sites": [["Zr", "2c", 0.25, 0.25, 0.1867], ["Pt", "2c", 0.25, 0.25, 0.6182], ["H", "2a", 0.75, 0.25, 0]], "relaxed_in": "r²SCAN", "starting_structure": "a calculated one from the Open Quantum Materials Database"}, "values": {"plasma_frequency_eV": 5.01, "rms_fermi_velocity_1e5_m_per_s": 6.51, "resistivity_times_mean_free_path_1e-16_ohm_m2": 13.3, "lowest_plasma_frequency_eV": 4.4, "highest_plasma_frequency_eV": 5.29, "resistivity_times_mean_free_path_along_best_axis_1e-16_ohm_m2": 12.4, "resistivity_times_mean_free_path_along_worst_axis_1e-16_ohm_m2": 15.6}, "ground_state": {"method": "r²SCAN", "program": "dft", "energy_above_hull_meV_per_atom": 0, "magnetic_order": "none"}, "notes_on_the_results": {"notes": ["The plasma frequency is 5.29 eV in the ab plane and 4.40 along c, with a root mean square of 5.01. On their own k-mesh, these sums have 0.30 states per eV and atom at the Fermi level.", "The resistivity times λ is 12.4 × 10⁻¹⁶ Ω m² in the ab plane and 15.6 along c, with a harmonic mean of 13.3."]}, "run_times": {"this_property": ["r²SCAN single point with band energies, 3 runs (6 atoms, 512 k-points): from 5 s (bands at 105 k-points) to 7 s (bands at 320 k-points) on 4 vCPUs (AMD EPYC), summing to 18 s.", "BoltzTraP2, band interpolation and Boltzmann transport, 2 runs (6 atoms, 2 bands): 7 s (243 irreducible k-points) and 9 s (105 irreducible k-points) on 4 vCPUs (AMD EPYC).", "Together these used 2.3 vCPU-minutes."]}}